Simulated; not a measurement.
{"formula": "Rb2U3MoO12", "space_group": "C2/m", "property": "magnetic ordering temperature, exchange couplings and magnons", "method": {"name": "r²SCAN+U (U = 1 eV on uranium and 2.7 eV on Mo) fit to collinear orders' energies, with a classical Monte Carlo", "program": "The DFT code and UppASD 6.0.2", "known_error": "On oxides and fluorides with a U it was mostly too low, and came within a quarter of the measured ordering temperature for 7 of 9 in our first test but only 1 of 11 in a second, where it gave 0.1 to 2 times the measured one, and it was far too high for a ferromagnetic iodide."}, "notes": ["The couplings are from the energies of collinear orders, with the relaxed crystal held. 10 runs were made, in cells of up to 36 atoms. The k-meshes have 30 to 36 points.", "The Curie–Weiss temperature is much rougher than an ordering temperature, and can have the wrong sign where couplings compete.", "A coupling's neighbours are the number of such pairs that an atom of its first site has, on average.", "With the same couplings, quantum spins S would have mean-field and Curie–Weiss temperatures (S + 1)/S times as large as these classical ones.", "With a U the couplings and magnons may still be too strong. Classical spins order too low, which can hide that in the temperature.", "The values leave out spin–orbit coupling.", "The remaining notes are on the crystal's structure and ground state.", "The gap in r²SCAN+U may be too narrow, but a U on Mo or W can also open a gap in a crystal that is really a metal.", "r²SCAN+U can choose the wrong magnetic order, or give one to a crystal that really has none.", "With a U, an order of the d orbitals can distort a crystal far more than it really does."], "values": {"curie_temperature_K": 32, "mean_field_temperature_K": 46, "curie_weiss_temperature_K": 46, "model_keeps_the_order": true, "magnon_bandwidth_meV": 26, "spin_wave_stiffness_meV_Å2": 82, "exchange_stiffness_pJ_per_m": 0.2, "mean_spins_with_what_they_induce_μB": {"Mo": 2.0}, "chief_couplings": [{"pair": "Mo–Mo", "distance_Å": 7.58, "neighbours": 4, "J_meV": 2.31}, {"pair": "Mo–Mo", "distance_Å": 7.58, "neighbours": 2, "J_meV": 1.9}, {"pair": "Mo–Mo", "distance_Å": 7.88, "neighbours": 2, "J_meV": 0.01}, {"pair": "Mo–Mo", "distance_Å": 7.9, "neighbours": 4, "J_meV": -0.28}]}, "structure": {"cell": {"a": 12.959, "b": 7.88, "c": 7.577, "beta": 122.33}, "sites": [["Rb", "4i", 0.3709, 0, 0.1394], ["U", "2a", 0, 0, 0], ["U", "4f", 0.25, 0.25, 0.5], ["Mo", "2c", 0, 0, 0.5], ["O", "4i", 0.0615, 0, 0.8151], ["O", "4i", 0.3213, 0, 0.5555], ["O", "8j", 0.1219, 0.1807, 0.5634], ["O", "8j", 0.1305, 0.1947, 0.1844]], "relaxed_in": "r²SCAN+U (U = 1 eV on uranium and 2.7 eV on Mo)", "starting_structure": "a calculated one from the Alexandria database"}, "ground_state": {"method": "r²SCAN+U", "program": "dft", "energy_above_hull_meV_per_atom": 92, "magnetic_order": "ferromagnetic"}, "notes_on_the_results": {"notes": ["They are fitted to E = −Σ J e·e over pairs of unit vectors, so a positive J favours parallel spins. There are 4 couplings, out to 7.9 Å, which take in those of longer bonds. The fit misses the energies by 0.00 meV per spin, where those energies span 13 meV per spin.", "All of one atom's couplings add up to: Mo +11.9 meV.", "In the model this order is stable against every small turn, so no spiral, canting or other order lies lower.", "The magnons are from linear spin-wave theory without anisotropy. Their stiffness is the geometric mean of three principal values that run from 37 to 240 meV Å².", "The remaining notes are on the crystal's structure and ground state.", "The crystal's structure is within 0.1 Å of space group R-3m.", "The crystal's relaxation began in space group R-3m with 18 atoms in the primitive cell, and didn't keep that symmetry."]}, "run_times": {"this_property": ["r²SCAN+U single point, 10 runs (36 atoms, spin-polarised): from 96 s (30 k-points) to 3.6 min (32 k-points) on 16 vCPUs (Intel Xeon), summing to 25 min.", "UppASD, classical Heisenberg Monte Carlo temperature scan with the model's ground state and spin waves (1 spin and 6 couplings per cell, supercells of some thousands of spins): 27 s on 16 vCPUs (AMD EPYC).", "Together these used 6.7 vCPU-hours."]}}